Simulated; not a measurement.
{"formula": "RbNa4Ag3F12", "space_group": "Im-3", "property": "magnetic ordering temperature, exchange couplings and magnons", "method": {"name": "r²SCAN linear response, with a classical Monte Carlo", "program": "The DFT code and UppASD 6.0.2"}, "notes": ["These values belong to the calculated collinear order, which may well not be the real one, and another order would have others.", "The spins are turned slightly, with all the electrons free to relax, and the energy is mapped on E = −Σ J e·e over pairs of unit vectors, so a positive J favours parallel spins.", "The Curie–Weiss temperature is much rougher than an ordering temperature, and can have the wrong sign where couplings compete.", "A coupling's neighbours are the number of such pairs that an atom of its first site has, on average.", "The remaining notes are on the crystal's structure and ground state.", "Without a U, r²SCAN can turn an insulating oxide or halide with moments into a metal.", "r²SCAN can give a metal moments that are too large, or that the real one lacks, and can choose the wrong order."], "caution": "Some of these results are doubtful; see the notes after them.", "values": {"curie_temperature_K": 1.1, "mean_field_temperature_K": 1.3, "curie_weiss_temperature_K": 1.3, "model_keeps_the_order": true, "magnon_bandwidth_meV": 1.4, "spin_wave_stiffness_meV_Å2": 6.1, "exchange_stiffness_pJ_per_m": 0.02, "mean_spins_with_what_they_induce_μB": {"Ag": 0.67}, "chief_couplings": [{"pair": "Ag–Ag", "distance_Å": 4.14, "neighbours": 4, "J_meV": 0.01}, {"pair": "Ag–Ag", "distance_Å": 5.85, "neighbours": 8, "J_meV": 0.03}, {"pair": "Ag–Ag", "distance_Å": 8.28, "neighbours": 6, "J_meV": 0.0}]}, "structure": {"cell": {"a": 8.277}, "sites": [["Rb", "2a", 0, 0, 0], ["Na", "8c", 0.25, 0.25, 0.25], ["Ag", "6b", 0, 0.5, 0.5], ["F", "24g", 0, 0.1694, 0.3227]], "relaxed_in": "r²SCAN", "starting_structure": "a calculated one from the Alexandria database"}, "ground_state": {"method": "r²SCAN", "program": "dft", "energy_above_hull_meV_per_atom": 3, "magnetic_order": "ferromagnetic", "kind_of_order_is_decided_in_this_method": false}, "notes_on_the_results": {"notes": ["An oxide or a halide without a gap is often a false metal, whose couplings can be far from the real crystal's.", "In this calculation it is a metal. Divalent silver is like divalent copper, for which KCuF₃ came out over four times too warm, and it has hardly been tested here.", "All of one atom's couplings add up to: Ag +0.33 meV. The model fades them out between 12 and 24 Å, and each sum is of the faded ones, though the chief couplings are given whole.", "In the model this order is stable against every small turn, so no spiral, canting or other order lies lower.", "Moments this small change their size as they turn, which the model leaves out, so the temperatures may be wrong by a factor of two or more.", "The magnons are from linear spin-wave theory without anisotropy. The higher magnons would be broadened by the electrons' spin flips. The model holds these small moments at a fixed size, so its magnons may be far off.", "The response is on a k-mesh of 343 points, with a smearing of 0.1 eV.", "A metal's distant couplings converge slowly. In our test on 142 metals of up to 16 atoms, by the force theorem, a k-mesh 1.5 times as fine, with the couplings faded out by 36 Å, changed the mean-field temperature by a median 1%. It changed those stiffnesses and magnon speeds that we would give as values by a median 3%, and one in ten by over 14%, and it reversed the order's stability against small turns in 9 of the metals.", "The remaining notes are on the crystal's structure and ground state.", "The magnetic order is undecided, since the lowest states are too close to rank with confidence.", "The ground state's Fermi level lies less than 0.1 eV above a gap of about 1.3 eV, with 2 electrons between them for every 20 atoms, and less than 0.1 eV below a gap of about 0.9 eV, with 1 hole between them for every 20 atoms."]}, "run_times": {"this_property": ["r²SCAN single point (20 atoms, 4×4×4 k-mesh, spin-polarised, light settings): 7 s on 4 vCPUs (AMD EPYC).", "r²SCAN single point with exchange couplings (20 atoms, 7×7×7 k-mesh, spin-polarised): 6.5 min on 8 vCPUs (Intel Xeon).", "UppASD, classical Heisenberg Monte Carlo temperature scan with the model's ground state and spin waves (3 spins and 888 couplings per cell, supercells of some thousands of spins): 70 s on 2 vCPUs (AMD EPYC).", "Together these used 55 vCPU-minutes."]}}